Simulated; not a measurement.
{"formula": "C7H8BNO2", "space_group": "P2_12_12_1", "property": "effective masses", "method": {"name": "r²SCAN+rVV10 without spin–orbit coupling or phonons, as the bare bands' conductivity masses, averaged over each edge's carriers at 300 K", "program": "The DFT code and BoltzTraP2 26.3.1"}, "notes": ["A carrier's mass is the harmonic mean over directions.", "The distance to the next band is the least at one k-point, among the states within 0.1 eV of the edge.", "A density-of-states mass gives the effective density of states at 300 K, and can lie under the conductivity mass where a band isn't parabolic.", "Values are capped at 50 mₑ. A heavier mass is only rough, and the interpolation's noise can make it far too light.", "Coordinates of k are in the reciprocal axes of the conventional cell.", "The remaining notes are on the crystal's structure and ground state.", "The gap in r²SCAN+rVV10 is typically 20 to 30% too narrow, by our tests."], "caution": "Some of these results are doubtful; see the notes after them.", "values": {"electron_mass_mₑ": 7.1, "electron_masses_by_direction_mₑ": {"along a": 3.0, "along b": 16, "along c": 38}, "electron_density_of_states_mass_mₑ": 9.2, "effective_density_of_conduction_states_at_300_K_per_cm3": 7e+20, "conduction_bottom_at": "Γ", "distance_to_the_next_conduction_band_eV": 0.0, "hole_mass_mₑ": "over 50", "hole_masses_by_direction_mₑ": {"along b": "over 50", "along a": "over 50", "along c": "over 50"}, "hole_density_of_states_mass_mₑ": 23, "effective_density_of_valence_states_at_300_K_per_cm3": 2.8e+21, "valence_top_at": "zone-boundary point k = (0, 0.5, 0)", "distance_to_the_next_valence_band_eV": 0.0}, "structure": {"cell": {"a": 7.558, "b": 7.991, "c": 11.138}, "sites": [["C", "4a", 0.0155, 0.1005, 0.4554], ["C", "4a", 0.0762, 0.9396, 0.4826], ["C", "4a", 0.104, 0.2314, 0.5111], ["C", "4a", 0.1858, 0.5446, 0.7606], ["C", "4a", 0.2077, 0.9463, 0.1159], ["C", "4a", 0.2127, 0.9153, 0.5645], ["C", "4a", 0.2444, 0.6084, 0.3281], ["H", "4a", 0.0141, 0.8329, 0.4398], ["H", "4a", 0.0426, 0.5598, 0.7696], ["H", "4a", 0.0683, 0.3614, 0.4983], ["H", "4a", 0.1016, 0.9571, 0.181], ["H", "4a", 0.1549, 0.2921, 0.8308], ["H", "4a", 0.2034, 0.5821, 0.4202], ["H", "4a", 0.2511, 0.6601, 0.7908], ["H", "4a", 0.2557, 0.7906, 0.5892], ["B", "4a", 0.148, 0.627, 0.1361], ["O", "4a", 0.096, 0.661, 0.2585], ["O", "4a", 0.2312, 0.5137, 0.6383], ["N", "4a", 0.2399, 0.2092, 0.5871]], "relaxed_in": "r²SCAN+rVV10", "starting_structure": "a measured one from the Crystallography Open Database"}, "ground_state": {"method": "r²SCAN+rVV10", "program": "dft", "energy_above_hull_meV_per_atom": 246, "magnetic_order": "none"}, "notes_on_the_results": {"notes": ["Holes, whose edge lies at the zone-boundary point k = (0, 0.5, 0): 59 mₑ along b, 82 along a and 120 along c, with a harmonic mean of 80. Their density-of-states mass, with all bands and valleys, is 23.0 mₑ. Two bands meet at the edge."], "on_the_method": {"known_error": "We have no test on bands as narrow as its electrons' and holes', whose masses depend strongly on the functional, and whose real carriers often hop as small polarons."}}, "run_times": {"this_property": ["r²SCAN+rVV10 single point with band energies, 6 runs (76 atoms, 18 k-points): from 26 s (bands at 1 k-point) to 3.1 min (bands at 320 k-points) on 16 vCPUs (AMD EPYC), summing to 9.7 min.", "BoltzTraP2, band interpolation and Boltzmann transport (76 atoms, 12 bands, 203 irreducible k-points): 6 s on 4 vCPUs (Intel Xeon).", "Together these used 2.6 vCPU-hours."]}}